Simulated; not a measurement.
{"formula": "ZnIn2Te3Se", "space_group": "P1", "property": "surface energy and band edges", "of": {"face": "(0 1 0)", "terminations": ["Te, with In at 0.88 Å beneath it as cut", "Te, with Zn at 0.77 Å beneath it as cut"]}, "method": {"name": "r²SCAN+rVV10 on a slab", "program": "dft"}, "notes": ["The cut breaks 2.4 In–Te (2.81 Å) and 2.4 Zn–Te (2.65 Å) bonds per nm², for the two new faces together.", "The slab's two sides differ, so its energy and stress are their means, and any pair of numbers is in the order of the terminations.", "The slab is bare and stoichiometric. A learned potential (PET-OMat) chose its cut.", "The values leave out spin–orbit coupling.", "The remaining notes are on the crystal's structure and ground state.", "The gap in r²SCAN+rVV10 is typically 20 to 30% too narrow, by our tests.", "With spin–orbit coupling a gap in r²SCAN+rVV10 is usually too narrow, so it needn't be nearer the real one than the gap without."], "caution": "Some of these results are doubtful; see the notes after them.", "structure": {"cell": {"a": 6.047, "b": 6.06, "c": 7.409, "alpha": 65.96, "beta": 65.98, "gamma": 89.43}, "sites": [["Zn", "1a", 0, 0, 0], ["In", "1a", 0.2355, 0.7572, 0.4841], ["In", "1a", 0.4818, 0.5195, 0.9975], ["Te", "1a", 0.393, 0.3567, 0.7263], ["Te", "1a", 0.6425, 0.1416, 0.2621], ["Te", "1a", 0.8585, 0.9348, 0.7283], ["Se", "1a", 0.0877, 0.6283, 0.247]], "relaxed_in": "r²SCAN+rVV10", "starting_structure": "a calculated one from the Open Quantum Materials Database", "slab": {"atoms": 28, "thickness_A": 21.7, "surface_cell": {"a": 6.05, "b": 7.41, "gamma": 114.0}}}, "values": {"mean_surface_energy_J_per_m2": null, "ionisation_energy_eV": null, "electron_affinity_eV": null}, "ground_state": {"method": "r²SCAN+rVV10", "program": "dft", "energy_above_hull_meV_per_atom": 9, "magnetic_order": "none"}, "notes_on_the_results": {"notes": ["As cut, the slab has an electric field inside, from a polar cut or from charge that passes between its sides, and it wasn't relaxed. Another termination of this face needn't have one. Such a field tilts a slab's levels, and makes its energy depend on its thickness. So its figures are unreliable, and none is given as a value."], "on_the_method": {"known_error": "None applies, since it gives no value."}}, "run_times": {"this_property": ["The learned potential PET-OMat, first guess at the structure, which DFT may not use (7 atoms): 9 s on 4 vCPUs (AMD EPYC).", "The learned potential PET-OMat, screening and relaxations of candidate slabs, 6 runs (at most 128 atoms): from 36 s (1 face) to 3.4 min (13 faces) on 16 vCPUs, summing to 7.4 min.", "r²SCAN+rVV10 single point, 31 runs: from 16 s (14 atoms, 32 k-points) to 6.9 min (56 atoms, 45 k-points, cell with vacuum) on 16 vCPUs, summing to 47 min.", "r²SCAN+rVV10 single point, 6 runs (7 atoms): from 10 s to 24 s (both of those: 60 k-points) on 4 vCPUs (Intel Xeon), summing to 98 s.", "r²SCAN+rVV10 relaxation in a fixed cell, 2 runs (6 k-points, cell with vacuum): 2.0 min (42 atoms, 7 steps) and 2.5 min (56 atoms, 8 steps) on 16 vCPUs (Intel Xeon).", "r²SCAN+rVV10 single point with band energies (56 atoms, 8 k-points, bands at 17 k-points, cell with vacuum): 3.3 min on 16 vCPUs (Intel Xeon).", "r²SCAN+rVV10 single point with band energies, 2 runs (7 atoms, bands at 1 k-point): 8 s (36 k-points) and 22 s (100 k-points) on 4 vCPUs (Intel Xeon).", "HSE06 single point with band energies (7 atoms, 100 k-points, bands at 3 k-points): 33 s on 32 vCPUs (AMD EPYC).", "HSE06 single point (42 atoms, 2 k-points, cell with vacuum): 71 s on 16 vCPUs (Intel Xeon).", "Together these used 17 vCPU-hours.", "These runs were for 10 cuts of its faces together."]}}